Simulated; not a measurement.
{"formula": "Sc2Co21B6", "space_group": "Fm-3m", "property": "dilute substitutional solute", "of": {"solute": "Al"}, "method": {"name": "r²SCAN supercell, relaxed in a fixed cell and corrected for its strain", "program": "dft", "known_error": "In pure non-magnetic metals, plain r²SCAN missed 22 measured heats of solution by 0.13 eV on average and up to 0.5, 32 changes of volume by 0.6 Å³ and up to 3.8, with transition metals' the worst, and 18 bindings with a vacancy by 0.07 eV and up to 0.2, and all three heats at saturation were 0.3 to 0.7 eV too high; no compound was checked; no magnet was checked in this functional."}, "notes": ["One atom of Al took the place of one of Sc or Co or B in a ferromagnetic supercell of 116 atoms that repeats every 10.5 Å, and the atoms were relaxed in the fixed cell. Each of five unlike sites was calculated.", "An element's sites are numbered in the order in which the structure lists them.", "The remaining notes are on the crystal's structure and ground state.", "r²SCAN puts the magnetic metals Cr, Fe and Co too low in energy beside many of their compounds, so one that has been made can seem unstable, most of all where that element is among its competing phases.", "r²SCAN can give a metal moments that are too large, or that the real one lacks, and can choose the wrong order."], "structure": {"cell": {"a": 10.526}, "sites": [["Sc", "8c", 0.25, 0.25, 0.25], ["Co", "4a", 0, 0, 0], ["Co", "32f", 0.3868, 0.3868, 0.3868], ["Co", "48h", 0, 0.1719, 0.1719], ["B", "24e", 0.2684, 0, 0]], "relaxed_in": "r²SCAN", "starting_structure": "a calculated one from the Materials Project"}, "values": {"replaces": "Sc", "heat_of_solution_from_its_element_eV": -1.2, "chemical_potential_of_the_replaced_atom_for_that_heat_from_its_element_eV": -1.66, "heat_of_solution_at_saturation_eV": -0.13, "change_of_volume_Å3_per_solute_atom": -5.5}, "ground_state": {"method": "r²SCAN", "program": "dft", "energy_above_hull_meV_per_atom": 43, "magnetic_order": "ferromagnetic"}, "notes_on_the_results": {"notes": ["Its heat of solution on Sc is −1.20 eV, counted from fcc Al (space group Fm-3m), so dissolving it gives off heat. By these energies the host lies above a mixture of other phases, and so can't grow in equilibrium. The conditions that those would set stand in for its growth, and of them the one that favours the solute most is taken, with a chemical potential, counted from the element at 0 K, of −1.66 eV for Sc, in equilibrium with elemental Co, solid Sc₂CoB₆ from OQMD and solid CoB from the Materials Project. The heat would be −1.17 eV on Co1, −0.65 eV on Co3, −0.25 eV on Co2 and 1.46 eV on B, in the growth that favours each. At saturation the heat on Sc is −0.13 eV, with chemical potentials, counted from the elements at 0 K, of −1.07 eV for Al and −1.66 eV for Sc, in equilibrium with elemental Co, solid Sc₂CoB₆ from OQMD, solid CoAl from the Materials Project and solid CoB from the Materials Project. That heat depends on how stable solid Sc₂CoB₆ really is, for which only a predicted structure was used. With little or no cost even then, it may dissolve far beyond the dilute limit, or form a compound that isn't listed. The host lies 43 meV per atom above its competing phases of other formulas, and is taken as level with them for the chemical potentials, which is a convention: setting them by the host and some of those phases could move a heat by many times that much.", "With the Al on Sc, relaxing moves the nearest atoms: 16 Co by 0.04 Å inwards on average. The Al stays on the site, and as nearest neighbours has 16 Co at 2.40 to 2.86 Å. By the cell's stress and the host's bulk modulus, each atom of Al would shrink the crystal by 5.5 Å³, or 55% of a mean atom's volume. For the fixed cell's strain, 0.01 eV has been taken off its energy there. The Al has next to no moment. It changes the crystal's net moment by −0.24 μB.", "On Co1 the Al would change the volume by +0.9 Å³, and has 12 Co at 2.58 Å and 6 B at 2.82 Å. On Co3 it would change the volume by +1.7 Å³, and has 2 B at 2.22 Å and 10 Co at 2.41 to 2.63 Å. On Co2 it would change the volume by +2.3 Å³, and has 3 B at 2.21 Å, 9 Co at 2.40 to 2.59 Å and 1 Sc at 2.64 Å. On B it would change the volume by +11.3 Å³, and has 8 Co at 2.24 to 2.27 Å.", "No site between the atoms was calculated. Each cell was relaxed again after the Al had been pushed 0.3 Å off its place, so that no symmetry could hold it. That gained no more than 0.02 eV. A lower form may still have been missed. Zero-point motion and the entropy of vibrations are left out."]}, "run_times": {"this_property": ["Choice of a supercell, 2 runs: 2 s each on 16 vCPUs.", "r²SCAN single point, 8 runs (spin-polarised): from 20 s (29 atoms, 8×8×8 k-mesh) to 20 min (116 atoms, 128 k-points) on 16 vCPUs, summing to 61 min.", "r²SCAN relaxation in a fixed cell, 15 runs (116 atoms, 3×3×3 k-mesh, spin-polarised): from 2.0 min (4 steps) to 16 min (6 steps) on 16 vCPUs, summing to 2.0 h.", "Together these used 49 vCPU-hours.", "Its runs, timed or not, include those on the perfect crystal, but not any shared ones behind its elements' energies and its competing phases."]}}